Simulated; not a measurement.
{"formula": "SrCaNI", "space_group": "R3m", "property": "band gap", "method": {"name": "HSE06, without phonons or spin–orbit coupling, but for the values that name the coupling", "program": "dft", "known_error": "In our tests on 150 semiconductors to which it gave 1 to 4 eV, HSE06 missed the measured gap by 0.3 eV on average, and was up to about 1 eV too narrow in ionic ones."}, "notes": ["HSE06's band edges were sought on its k-mesh, at points where the ground state's bands lie at or near their edges, and where its own levels pointed to a narrower gap. So a place that symmetry doesn't fix is usually taken from those bands, and is only rough.", "The change that spin–orbit coupling makes to the gap is from HSE06 made self-consistent with it.", "Coordinates of k are in the reciprocal axes of the conventional cell."], "structure": {"cell": {"a": 3.889, "c": 22.394}, "sites": [["Sr", "3a", 0, 0, 0], ["Ca", "3a", 0, 0, 0.4453], ["N", "3a", 0, 0, 0.7264], ["I", "3a", 0, 0, 0.2185]], "relaxed_in": "r²SCAN+rVV10", "starting_structure": "a calculated one from the Alexandria database"}, "values": {"band_gap_eV": 3.12, "gap_type": "indirect, but nearly direct", "valence_top_at": "near k = (0.3, 0.3, 1.5)", "conduction_bottom_at": "zone-boundary point k = (0, 0.5, 1)", "least_direct_gap_eV": 3.15, "least_direct_gap_at": "zone-boundary point k = (0, 0.5, 1)", "band_gap_with_spin_orbit_eV": 3.08, "gap_type_with_spin_orbit": "indirect", "least_direct_gap_with_spin_orbit_eV": 3.14}, "ground_state": {"method": "r²SCAN+rVV10", "program": "dft", "energy_above_hull_meV_per_atom": 14, "band_gap_eV": 2.45, "band_gap_with_spin_orbit_eV": 2.44, "magnetic_order": "none"}, "run_times": {"this_property": ["HSE06 single point with band energies, 2 runs (4 atoms): 7 s (49 k-points, bands at 2 k-points) and 20 s (100 k-points, bands at 3 k-points) on 16 vCPUs (Intel Xeon).", "HSE06+SOC single point with band energies (4 atoms, 49 k-points, bands at 2 k-points): 48 s on 16 vCPUs (Intel Xeon).", "Together these used 20 vCPU-minutes."]}}